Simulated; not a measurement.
{"formula": "MgNbCoIr", "space_group": "F-43m", "property": "Mössbauer parameters", "of": {"nucleus": "193Ir"}, "method": {"name": "r²SCAN", "program": "dft", "known_error": "These runs use the DFT code's usual PAW data, as the ground state did."}, "notes": ["The hyperfine field rests on the calculated magnetic order, leaves out its orbital and dipolar parts, which can be as large, and isn't given as a value. It has hardly been tested at this nucleus, and may be several times off.", "Spin–orbit coupling is left out, which can move the gradients at and beside Ir. In our tests it moved some heavy elements' by next to nothing, and Bi's in Bi₂Se₃ by over half.", "The gradients are those of the magnetic state, whose order, uneven filling of the orbitals or slight distortion can give a site a gradient or an asymmetry that the structure's symmetry forbids.", "The remaining notes are on the crystal's structure and ground state.", "r²SCAN can give a metal moments that are too large, or that the real one lacks, and can choose the wrong order."], "structure": {"cell": {"a": 6.195}, "sites": [["Mg", "4a", 0, 0, 0], ["Nb", "4b", 0.5, 0.5, 0.5], ["Co", "4c", 0.25, 0.25, 0.25], ["Ir", "4d", 0.75, 0.75, 0.75]], "relaxed_in": "r²SCAN", "starting_structure": "a calculated one from the Alexandria database"}, "values": {"sites": {"Ir": {"isomer_shift_mm_per_s": 1.67, "quadrupole_splitting_mm_per_s": -0.18, "Vzz_1e21_V_per_m2": -1.16, "asymmetry": 0, "Vzz_axis": "along ⟨100⟩", "contact_hyperfine_field_T": null}}}, "ground_state": {"method": "r²SCAN", "program": "dft", "energy_above_hull_meV_per_atom": 0, "magnetic_order": "antiferromagnetic"}, "notes_on_the_results": {"notes": ["The parameters are for atoms at rest. Velocities are for the γ ray of 73 keV. The splitting has the sign of eQVzz, for the ground level's tabulated quadrupole moment Q of +751 mb (Stone, IAEA, INDC(NDS)-0833, 2021).", "At Ir the calculation gives a contact hyperfine field of size 30.1 T.", "By Löwdin's projections in the DFT code, Ir's d orbitals hold 8.15 electrons, and dxy + dx²−y² − (dxz + dyz)/2 − dz² is −0.01, with z along the axis of Vzz. These counts move charge from anions to cations, so they compare only between sites with like neighbours, and to about 0.03 electron. A positive imbalance makes Vzz more positive, but uneven p orbitals, which aren't counted, often outweigh it.", "The isomer shift is against Ir metal, from the density at the nucleus by a straight line that is fitted to the measured shifts of 7 sites. So few sites make the known error itself unsure, and five of them are complex ions, which we calculated in salts of our own choice.", "The structure's symmetry would allow no gradient at Ir, but the magnetic order, or a distortion too slight to be shown, breaks that symmetry."]}, "run_times": {"this_property": ["r²SCAN single point with electric field gradients (8 atoms, 3,380 k-points, spin-polarised): 2.6 min on 16 vCPUs (Intel Xeon).", "r²SCAN single point with electric field gradients on a coarser k-mesh as a check (8 atoms, 1,620 k-points, spin-polarised): 2.5 min on 4 vCPUs (Intel Xeon).", "r²SCAN single point (8 atoms, 720 k-points, spin-polarised): 53 s on 4 vCPUs (AMD EPYC).", "Together these used 56 vCPU-minutes."]}}